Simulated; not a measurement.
{"material": "amorphous SiO₂/largely crystalline HfO₂ with an oxide layer of 50% Mo and 50% Pm", "family": "dipole layers between amorphous silica and largely crystalline hafnia", "design": {"dopant": "Mo", "codopant": "Pm", "share": 50}, "added_cations_1e14_per_cm2": {"Mo": 3.63, "Pm": 3.63}, "method": "Learned potentials made this structure. NEP89 quenched the two films, and PET-MAD relaxed them, and then, with every mass set to 25 u, melted the middle of the stack at 5000 K, held it at 3200 K for 4.5 ps, cooled it to 1400 K in 9 ps and then to 100 K, and relaxed it. r²SCAN in our DFT code at 500 eV (PAW, Γ point, dipole correction) then relaxed it for up to 12 steps, towards 0.12 eV/Å. Atoms tagged 0 stayed where the potentials put them, and those tagged 2 moved as one body. The undoped stacks' and crystalline oxides' values were calculated beforehand in our DFT code, with the same PAW files. A threshold shift is the vacuum step of a blank, which is the same stack with a layer of HfO₂, less this stack's. The learned potential is poor for open 4f shells, so it melted La in place of Pm, and only the DFT relaxation tells the two apart. There Pm is trivalent, with its 4f electrons held in the core, so their levels are left out of the gap.", "check_against_measurements": "This method missed its check: for six elements, differences between mean shifts were 0.32 V off, where 0.25 was allowed and predicting no change gives 0.44. That supports a large change's direction, and not its size. The other quantities are unchecked. No measured shift was compared for Mo. No measured shift was compared for Pm.", "limits": "There is no silicon channel, gate metal or fixed charge, and the layer was put at the interface by hand. The potentials have no explicit long-range electrostatics. PET-MAD's energies favour large dipoles more than r²SCAN's do, so it probably exaggerates differences between layers. The slab's free faces can set its gap. The melt's height is fixed by an assumed volume for each oxide, which the added thickness mostly repeats.", "note": "This is one small glass. Its step scatters from glass to glass by 0.6 to 1.2 V, depending on the layer, so only the mean of many is a prediction. A state's shares are as our DFT code divides it among the atoms, and another division would give other shares.", "caution": "Some of these results are doubtful; see the notes after them.", "zero_of_the_shifts": "The blank only adds HfO₂ to HfO₂, which should shift nothing, yet its vacuum step lies 0.26 ± 0.05 V from that of the stack with no layer, for an unknown cause. So the zero of these shifts is unsure by about that much, and those from the blank were mostly more negative than the measured ones.", "threshold_shift_of_all_cells_V": {"mean": -0.366, "standard_error": 0.074, "cells": 124, "mean_from_the_stack_with_no_layer": -0.095}, "r2SCAN": {"vacuum_step_hafnia_less_silica_eV": -0.544, "slab_gap_eV": 3.276, "highest_filled_state_shares": {"Si": 0.0, "O": 0.95, "Hf": 0.03, "Mo": 0.0, "Pm": 0.01}, "lowest_empty_state_shares": {"Si": 0.01, "O": 0.42, "Hf": 0.04, "Mo": 0.54, "Pm": 0.0}, "threshold_shift_V": -1.0, "largest_force_left_eV_per_angstrom": 0.105, "dopants": {"Mo": {"effective_coordination_number": 4.03, "oxygen_bond_angstrom": 1.777, "share_of_its_oxygens_on_Si": 0.06, "share_of_its_oxygens_on_Hf": 0.35}, "Pm": {"effective_coordination_number": 5.68, "oxygen_bond_angstrom": 2.349, "share_of_its_oxygens_on_Si": 0.05, "share_of_its_oxygens_on_Hf": 0.57}}, "Si_O_Si_bridges": 47, "oxygens_on_one_Si": 2, "O_O_bonds": 0}, "structure_from_the_learned_potentials": {"cell_angstrom": [10.5, 10.5, 30.0], "elements": "Si O Si Si Si O O O O Si O O Si O O O O O Si O O Si O O Si Si O Si O Si O O O O Si O O Si O Si O O O Si Si O Si Si Si O Si O O O Si O O O O O O O O Si O O O O O Si O O Hf O Hf O O O O O O Hf O O O Hf Hf O Hf O O Hf Hf Hf O O Hf O Hf O O Hf Hf Hf O Hf O O O Hf O O Hf Hf Hf O O O O O O Hf O O Hf O O O O O O O O O O Hf O O Hf Hf O O O O O Mo Pm O O O O O O O O O O Mo Pm Pm O Pm O O O O Mo O O Mo", "tags": "00001001110001000001110011011001110110111000011011000011100110111100100022121212221221212222211121112112212222112212212112211122222111111211111111111111111111111111111111", "positions_angstrom": [[8.664, 9.329, 6.197], [10.185, 8.838, 6.136], [7.684, 6.596, 6.05], [7.259, 2.282, 8.476], [7.779, 8.824, 11.603], [2.057, 10.131, 6.118], [5.978, 1.662, 7.682], [2.784, 5.349, 11.187], [4.305, 7.341, 11.92], [2.782, 2.373, 9.033], [9.453, 3.037, 5.203], [3.985, 9.291, 7.593], [4.941, 5.082, 6.223], [10.073, 10.239, 9.549], [10.035, 4.465, 7.452], [1.264, 8.725, 8.182], [8.048, 9.364, 7.717], [1.68, 3.224, 8.249], [7.469, 8.053, 8.517], [0.459, 6.161, 12.161], [3.59, 7.275, 9.427], [2.001, 9.832, 12.37], [6.226, 5.941, 5.707], [8.746, 0.332, 5.587], [5.262, 4.354, 9.137], [3.954, 6.337, 10.715], [8.416, 2.32, 7.361], [9.103, 0.686, 10.437], [4.138, 3.202, 9.317], [5.539, 1.998, 6.136], [4.389, 0.881, 5.866], [8.641, 5.547, 11.119], [10.268, 7.621, 10.113], [7.868, 1.405, 9.684], [3.386, 0.126, 6.908], [2.153, 1.907, 10.436], [0.571, 4.841, 9.922], [2.026, 5.938, 6.071], [8.392, 10.311, 11.596], [4.762, 8.899, 11.786], [6.744, 3.68, 9.118], [6.88, 1.986, 5.214], [7.811, 8.13, 5.449], [4.512, 8.522, 8.894], [0.859, 4.606, 8.366], [10.008, 1.86, 11.114], [1.06, 2.041, 11.605], [1.22, 8.806, 6.56], [1.244, 4.976, 11.397], [5.223, 5.369, 10.396], [9.922, 4.499, 5.823], [8.8, 5.603, 5.428], [1.813, 5.718, 7.672], [5.887, 7.891, 8.376], [9.631, 6.756, 11.378], [1.105, 3.558, 12.184], [6.316, 8.776, 12.315], [4.932, 5.23, 7.827], [3.539, 5.602, 5.605], [1.631, 9.304, 10.865], [3.614, 9.738, 12.564], [0.9, 5.006, 5.307], [4.791, 9.418, 10.236], [0.582, 8.947, 9.651], [7.698, 8.258, 10.09], [8.82, 7.833, 12.364], [4.967, 3.49, 5.912], [1.839, 7.519, 5.818], [1.273, 8.944, 13.527], [8.409, 1.913, 5.79], [7.998, 6.759, 7.665], [3.024, 1.074, 8.151], [6.317, 5.236, 23.271], [7.429, 3.486, 22.98], [5.11, 10.462, 20.62], [10.15, 10.484, 22.783], [9.295, 1.879, 16.592], [7.759, 1.737, 24.794], [0.528, 10.114, 18.912], [4.95, 1.734, 24.746], [10.149, 3.479, 22.779], [3.653, 10.483, 24.369], [7.167, 3.658, 16.388], [2.18, 10.483, 22.977], [7.43, 10.488, 22.981], [4.162, 7.073, 17.037], [1.065, 1.733, 23.26], [3.816, 5.042, 20.534], [1.067, 8.734, 23.262], [2.508, 8.734, 24.792], [2.508, 1.736, 24.786], [8.905, 3.484, 24.367], [1.067, 5.232, 23.261], [10.47, 3.46, 20.525], [8.61, 7.58, 19.687], [5.885, 8.68, 21.102], [6.318, 8.738, 23.269], [9.66, 3.949, 14.513], [2.226, 5.556, 19.462], [0.603, 8.783, 21.127], [4.901, 10.486, 22.786], [10.075, 6.826, 20.721], [2.993, 3.051, 17.504], [8.904, 10.486, 24.369], [7.761, 5.235, 24.797], [2.095, 8.989, 19.467], [10.202, 1.734, 24.739], [4.951, 5.235, 24.745], [2.179, 6.984, 22.979], [6.314, 1.737, 23.27], [3.055, 7.37, 20.205], [6.258, 5.346, 21.119], [3.653, 6.983, 24.371], [3.651, 3.484, 24.37], [10.051, 0.262, 20.545], [10.148, 6.982, 22.779], [4.951, 8.733, 24.742], [1.37, 3.721, 19.07], [2.508, 5.233, 24.791], [7.955, 9.708, 14.521], [5.769, 0.555, 13.368], [8.907, 6.984, 24.37], [7.761, 8.74, 24.796], [0.871, 1.684, 21.163], [5.238, 3.535, 20.495], [0.695, 7.195, 18.994], [4.9, 6.984, 22.786], [10.203, 5.232, 24.736], [4.9, 3.484, 22.787], [2.18, 3.485, 22.974], [10.203, 8.729, 24.738], [9.155, 2.05, 19.994], [9.184, 5.042, 20.231], [5.649, 0.08, 18.686], [6.016, 1.701, 21.122], [4.623, 10.304, 17.03], [1.003, 5.311, 21.163], [7.429, 6.987, 22.986], [9.459, 8.659, 18.193], [4.971, 6.849, 20.642], [5.173, 8.623, 16.014], [3.101, 5.393, 17.688], [6.635, 3.625, 19.097], [3.222, 10.299, 20.346], [10.217, 6.85, 14.83], [7.051, 0.731, 14.459], [7.523, 1.673, 18.25], [3.311, 8.83, 17.827], [5.409, 6.853, 18.659], [5.44, 6.008, 15.897], [5.866, 3.279, 13.83], [1.449, 0.845, 12.619], [6.27, 0.879, 16.163], [8.236, 7.65, 17.036], [7.164, 5.396, 14.216], [4.031, 2.726, 19.16], [4.414, 3.592, 16.135], [10.039, 3.432, 16.147], [8.024, 3.983, 12.69], [7.183, 7.554, 15.008], [3.245, 1.173, 16.914], [7.616, 5.635, 18.536], [0.286, 8.921, 16.466], [2.429, 7.212, 15.642], [8.552, 10.151, 19.159], [8.201, 1.877, 13.794], [5.912, 4.227, 15.322], [9.516, 4.629, 17.33], [1.309, 3.256, 16.278], [0.938, 7.991, 15.114]]}, "structure_after_r2SCAN": {"cell_angstrom": [10.5, 10.5, 30.0], "elements": "Si O Si Si Si O O O O Si O O Si O O O O O Si O O Si O O Si Si O Si O Si O O O O Si O O Si O Si O O O Si Si O Si Si Si O Si O O O Si O O O O O O O O Si O O O O O Si O O Hf O Hf O O O O O O Hf O O O Hf Hf O Hf O O Hf Hf Hf O O Hf O Hf O O Hf Hf Hf O Hf O O O Hf O O Hf Hf Hf O O O O O O Hf O O Hf O O O O O O O O O O Hf O O Hf Hf O O O O O Mo Pm O O O O O O O O O O Mo Pm Pm O Pm O O O O Mo O O Mo", "tags": "00001001110001000001110011011001110110111000011011000011100110111100100022121212221221212222211121112112212222112212212112211122222111111211111111111111111111111111111111", "positions_angstrom": [[8.664, 9.329, 6.197], [10.185, 8.838, 6.136], [7.684, 6.596, 6.05], [7.259, 2.282, 8.476], [7.803, 8.917, 11.587], [2.057, 10.131, 6.118], [5.978, 1.662, 7.682], [2.762, 5.463, 11.257], [4.389, 7.412, 11.902], [2.8, 2.384, 9.026], [9.453, 3.037, 5.203], [3.985, 9.291, 7.593], [4.941, 5.082, 6.223], [10.094, 10.304, 9.469], [10.035, 4.465, 7.452], [1.264, 8.725, 8.182], [8.048, 9.364, 7.717], [1.68, 3.224, 8.249], [7.469, 8.053, 8.517], [0.387, 6.189, 12.175], [3.584, 7.294, 9.439], [2.036, 9.934, 12.31], [6.226, 5.941, 5.707], [8.746, 0.332, 5.587], [5.271, 4.365, 9.14], [3.965, 6.381, 10.74], [8.416, 2.32, 7.361], [9.148, 0.75, 10.391], [4.158, 3.205, 9.284], [5.539, 1.998, 6.136], [4.389, 0.881, 5.866], [8.609, 5.673, 11.036], [10.295, 7.715, 10.135], [7.863, 1.401, 9.668], [3.386, 0.126, 6.908], [2.217, 1.965, 10.455], [0.597, 4.888, 9.917], [2.026, 5.938, 6.071], [8.493, 10.364, 11.567], [4.799, 8.983, 11.763], [6.752, 3.7, 9.076], [6.88, 1.986, 5.214], [7.811, 8.13, 5.449], [4.512, 8.522, 8.894], [0.859, 4.606, 8.366], [10.078, 1.928, 10.994], [1.085, 2.114, 11.583], [1.22, 8.806, 6.56], [1.226, 5.041, 11.41], [5.196, 5.376, 10.399], [9.922, 4.499, 5.823], [8.8, 5.603, 5.428], [1.813, 5.718, 7.672], [5.887, 7.891, 8.376], [9.613, 6.848, 11.36], [1.107, 3.619, 12.185], [6.345, 8.963, 12.316], [4.932, 5.23, 7.827], [3.539, 5.602, 5.605], [1.682, 9.424, 10.798], [3.647, 9.828, 12.521], [0.9, 5.006, 5.307], [4.81, 9.456, 10.2], [0.6, 9.026, 9.635], [7.693, 8.311, 10.087], [8.822, 7.92, 12.37], [4.967, 3.49, 5.912], [1.839, 7.519, 5.818], [1.284, 9.008, 13.408], [8.409, 1.913, 5.79], [7.998, 6.759, 7.665], [3.024, 1.074, 8.151], [6.499, 5.897, 23.166], [7.61, 4.147, 22.876], [5.273, 11.125, 20.522], [10.332, 11.145, 22.678], [9.427, 2.414, 16.62], [7.941, 2.398, 24.69], [0.671, 10.718, 18.787], [5.132, 2.395, 24.642], [10.331, 4.14, 22.674], [3.834, 11.144, 24.265], [7.258, 4.188, 16.405], [2.362, 11.144, 22.873], [7.612, 11.149, 22.877], [4.391, 7.663, 17.015], [1.247, 2.394, 23.155], [4.008, 5.707, 20.484], [1.249, 9.394, 23.158], [2.69, 9.396, 24.688], [2.689, 2.397, 24.681], [9.086, 4.145, 24.263], [1.248, 5.893, 23.156], [10.623, 4.102, 20.417], [8.792, 8.231, 19.607], [6.058, 9.352, 20.995], [6.499, 9.399, 23.164], [9.711, 4.38, 14.519], [2.42, 6.188, 19.399], [0.798, 9.438, 21.017], [5.083, 11.147, 22.682], [10.277, 7.486, 20.62], [3.139, 3.662, 17.458], [9.086, 11.147, 24.265], [7.943, 5.896, 24.692], [2.27, 9.626, 19.337], [10.384, 2.396, 24.635], [5.133, 5.896, 24.641], [2.361, 7.644, 22.874], [6.496, 2.398, 23.166], [3.26, 8.018, 20.06], [6.463, 6.016, 21.004], [3.835, 7.644, 24.266], [3.832, 4.144, 24.265], [10.21, 0.912, 20.406], [10.329, 7.644, 22.674], [5.132, 9.394, 24.638], [1.541, 4.357, 18.985], [2.69, 5.894, 24.687], [7.991, 10.115, 14.417], [5.815, 0.92, 13.258], [9.088, 7.645, 24.266], [7.942, 9.401, 24.692], [1.013, 2.328, 21.049], [5.427, 4.188, 20.404], [0.894, 7.805, 18.901], [5.081, 7.645, 22.682], [10.384, 5.893, 24.631], [5.081, 4.145, 22.683], [2.362, 4.146, 22.87], [10.384, 9.39, 24.634], [9.336, 2.7, 19.807], [9.352, 5.704, 20.179], [5.831, 0.78, 18.583], [6.198, 2.351, 21.024], [4.826, 10.916, 16.933], [1.182, 5.956, 21.067], [7.611, 7.648, 22.882], [9.557, 9.281, 18.077], [5.157, 7.509, 20.556], [5.401, 9.185, 15.952], [3.327, 5.983, 17.649], [6.827, 4.253, 19.024], [3.389, 10.926, 20.234], [10.468, 7.03, 15.024], [7.134, 1.16, 14.295], [7.65, 2.311, 18.177], [3.518, 9.463, 17.722], [5.675, 7.463, 18.596], [5.612, 6.557, 15.879], [6.111, 3.669, 13.864], [1.462, 0.926, 12.609], [6.477, 1.447, 16.033], [8.368, 8.151, 16.976], [7.229, 5.907, 14.165], [4.189, 3.372, 19.106], [4.496, 4.188, 16.016], [10.138, 3.973, 16.176], [8.153, 4.382, 12.844], [7.266, 8.035, 15.044], [3.457, 1.795, 16.85], [7.799, 6.26, 18.574], [0.402, 9.402, 16.341], [2.653, 7.727, 15.652], [8.681, 10.806, 19.014], [8.327, 2.196, 13.503], [6.052, 4.744, 15.293], [9.574, 5.173, 17.34], [1.408, 3.831, 16.268], [1.076, 8.305, 15.13]]}, "notes_on_the_results": {"known_limit": "Where our DFT code holds a lanthanide's 4f shell in the core, it uses pslibrary's PAW files with an added f projector. That projector was set by agreement with VASP, so a repeat in VASP isn't wholly independent. "}, "run_times": ["melt and quench of 2 cells with the learned potential PET-MAD, 64 runs (170 atoms): 2,472 to 7,018 s each on 4 vCPUs (AMD EPYC, Intel Xeon).", "r²SCAN relaxation in our DFT code, 126 runs (170 atoms): 130 to 1,284 s each on 16 vCPUs (AMD EPYC, Intel Xeon).", "HSE06 single point in our DFT code, 4 runs (170 atoms): 498 to 1,972 s each on 16 vCPUs (AMD EPYC, Intel Xeon)."]}